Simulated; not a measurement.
{"formula": "Li3Pd2Sn", "space_group": "Fddd", "property": "plasma frequency and Fermi velocity", "method": {"name": "r²SCAN", "program": "The DFT code and BoltzTraP2 26.3.1", "known_error": "In our tests on 28 metals, its plasma frequencies missed the measured ones by 13% in the median and were mostly too high, most of all in the magnets Fe and FeSn, at 1.7 and 2.6 times the measured."}, "notes": ["BoltzTraP2 interpolated the bands from 2414 irreducible k-points. The sums over the Fermi surface are at 300 K, without spin–orbit coupling. The plasma frequency is Drude's, unscreened. All electrons are taken to have one mean free path λ, which isn't calculated. Correlations that make electrons heavier are left out.", "The remaining notes are on the crystal's structure and ground state.", "The crystal's relaxation began in space group C2/c with 12 atoms in the primitive cell, and ended within 0.03 Å of the higher symmetry of space group Fddd."], "values": {"plasma_frequency_eV": 4.76, "rms_fermi_velocity_1e5_m_per_s": 7.58, "resistivity_times_mean_free_path_1e-16_ohm_m2": 17.5, "lowest_plasma_frequency_eV": 4.01, "highest_plasma_frequency_eV": 5.46, "resistivity_times_mean_free_path_along_best_axis_1e-16_ohm_m2": 15.1, "resistivity_times_mean_free_path_along_worst_axis_1e-16_ohm_m2": 20.9}, "structure": {"origin_choice": 2, "cell": {"a": 5.619, "b": 7.74, "c": 16.845}, "sites": [["Li", "8a", 0.125, 0.125, 0.125], ["Li", "16g", 0.125, 0.125, 0.2914], ["Pd", "16g", 0.125, 0.125, 0.4548], ["Sn", "8b", 0.125, 0.125, 0.625]], "relaxed_in": "r²SCAN", "starting_structure": "a calculated one from the Alexandria database"}, "ground_state": {"method": "r²SCAN", "program": "dft", "energy_above_hull_meV_per_atom": 3, "magnetic_order": "none"}, "notes_on_the_results": {"notes": ["The plasma frequency is 5.46 eV along c, 4.69 along b and 4.01 along a, with a root mean square of 4.76. On their own k-mesh, these sums have 0.23 states per eV and atom at the Fermi level.", "The resistivity times λ is 15.1 × 10⁻¹⁶ Ω m² along c, 17.2 along b and 20.9 along a, with a harmonic mean of 17.5."]}, "run_times": {"this_property": ["r²SCAN single point with band energies, 8 runs (12 atoms, 294 k-points): from 13 s (bands at 320 k-points) to 32 s (bands at 1,207 k-points) on 16 vCPUs (Intel Xeon), summing to 2.8 min.", "BoltzTraP2, band interpolation and Boltzmann transport, 4 runs (12 atoms): from 9 s (5 bands, 114 irreducible k-points) to 29 s (6 bands, 2,414 irreducible k-points) on 4 vCPUs (AMD EPYC), summing to 57 s.", "Together these used 48 vCPU-minutes."]}}